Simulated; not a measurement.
{"formula": "CsEr5S8", "space_group": "C2/m", "property": "refractive index and optical absorption", "method": {"name": "r²SCAN+rVV10 by independent particles, moved to HSE06's gap, without excitons, local fields, phonons or spin–orbit coupling", "program": "our DFT code", "known_error": "We have no test with 4f electrons held in the core, and in our tests on 54 other crystals with direct gaps over 1.2 eV, it missed the refractive index measured below the gap by 3% on average."}, "notes": ["The 4f electrons of Er are held in the core, so every transition from or to them is missing, and the real crystal can absorb light below these onsets.", "The onsets share the error of HSE06's gap. In our tests on six semiconductors with 4f electrons in the core, HSE06's gap was narrower than the measured one, mostly an edge of absorption, by 0.35 eV on average and by up to 0.6.", "Coordinates of k are in the reciprocal axes of the conventional cell.", "The remaining notes are on the crystal's structure and ground state.", "Er is calculated as trivalent, with its 4f electrons held in the core, so their moment and levels are left out. Its PAW file is pslibrary's, regenerated with an added f projector that was set by agreement with VASP.", "The gap in r²SCAN+rVV10 is usually too narrow, but the 4f levels that are left out, above all Pr's and Tb's, can really lie inside a wide gap, and make the real one narrower still."], "values": {"refractive_index_at_long_wavelengths": 2.28, "electronic_permittivity": 5.2, "refractive_index_at_589_nm": 2.4, "refractive_index_at_589_nm_by_polarisation": {"at 16° from c": 2.34, "at 30° from a": 2.4, "along b": 2.45}, "birefringence_at_long_wavelengths": 0.091, "birefringence_at_589_nm": 0.114, "abbe_number": 14, "onset_of_direct_absorption_at_1_per_μm_eV": 3.32, "onset_above_band_gap_eV": 0.31, "onset_of_direct_absorption_at_10_per_μm_eV": 3.85, "direct_absorption_at_589_nm_per_μm": 0, "efficiency_of_an_ideal_solar_cell_0.5_μm_thick_by_direct_absorption_percent": 1.8}, "structure": {"cell": {"a": 20.03, "b": 3.928, "c": 9.529, "beta": 103.7}, "sites": [["Cs", "2a", 0, 0, 0], ["Er", "2d", 0, 0.5, 0.5], ["Er", "4i", 0.1566, 0, 0.4507], ["Er", "4i", 0.2017, 0, 0.8413], ["S", "4i", 0.078, 0, 0.6473], ["S", "4i", 0.2716, 0, 0.3535], ["S", "4i", 0.33, 0, 0.0032], ["S", "4i", 0.4171, 0, 0.6872]], "relaxed_in": "r²SCAN+rVV10", "starting_structure": "a calculated one from the Alexandria database"}, "ground_state": {"method": "r²SCAN+rVV10", "program": "our DFT code", "energy_above_hull_meV_per_atom": 14, "magnetic_order_without_4f_moments": "none"}, "notes_on_the_results": {"notes": ["Every transition is moved up by 0.54 eV, which makes the least direct gap 3.16 eV, as in HSE06. The band gap in HSE06 is 3.01 eV, and without phonons nothing is absorbed between the two.", "The transition across r²SCAN+rVV10's least direct gap, at the zone-boundary point k = (1, 0, 0), is forbidden or nearly so: its Kane energy 2|p|²/m is under 0.01 eV. The first transition at that point whose mean Kane energy is 1 eV or more lies 0.71 eV higher.", "Some polarisation reaches 1 per μm at 3.26 eV, and at 3.60 eV all of them do, a spread of 0.35 eV. The first polarisation lies along b and the last at 18° from a, 90° apart. In between, the strongest absorption falls back to 0.99 per μm, at 3.42 eV.", "Up to 10 eV, the mean ε₂, smoothed by 0.1 eV, has peaks of 6.3 at 4.7 eV and 7.1 at 7.6 eV.", "Sunlight (AM1.5G) offers 1.8 mA/cm² above the band gap of 3.01 eV, of which a film 500 nm thick on a mirror, with no reflection at its front, absorbs 0.7 by direct transitions. With only the radiative loss of a perfect absorber with that gap, a film's efficiency would be 1.8%."]}, "run_times": {"this_property": ["Our DFT code, HSE06 single point with band energies (14 atoms, 36 k-points, bands at 4 k-points): 4.2 min on 16 vCPUs (Intel Xeon).", "Our DFT code, r²SCAN+rVV10 single point with independent-particle optics (14 atoms, 60 k-points, 147 bands, k·p interpolation between the k-points): 3.0 min on 4 vCPUs (Intel Xeon).", "Our DFT code, r²SCAN+rVV10 single point with independent-particle optics (14 atoms, 60 k-points, 1 k-point for the optics, 54 empty bands): 69 s on 4 vCPUs (Intel Xeon).", "Together these used 84 vCPU-minutes."]}}